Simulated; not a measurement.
{"formula": "Cu3Cr4O12", "space_group": "Im-3", "property": "electric field gradients and quadrupole couplings", "method": {"name": "r²SCAN+U (U = 3 eV on Cu and 1 eV on Cr)", "program": "dft", "known_error": "In our tests on 74 crystals, none a known magnet or with a U, 83 quadrupole couplings lay typically 10% from the measured ones, but small ones can be far off, and in four salts with nearly degenerate d orbitals Fe's Mössbauer splittings were mostly 1.6 to 3 times too large."}, "notes": ["The gradients are for atoms at rest. Vzz is the tensor's principal value of largest size. A coupling is the size of eQVzz/h, for the isotope's tabulated quadrupole moment Q (Stone, IAEA, INDC(NDS)-0833, 2021).", "The remaining notes are on the crystal's structure and ground state.", "r²SCAN+U can choose the wrong magnetic order, or give one to a crystal that really has none."], "caution": "Some of these results are doubtful; see the notes after them.", "structure": {"cell": {"a": 7.149}, "sites": [["Cu", "6b", 0, 0.5, 0.5], ["Cr", "8c", 0.25, 0.25, 0.25], ["O", "24g", 0, 0.1793, 0.3135]], "relaxed_in": "r²SCAN+U (U = 3 eV on Cu and 1 eV on Cr)", "starting_structure": "a calculated one from the Alexandria database"}, "values": {"sites": {"Cu": {"Vzz_1e21_V_per_m2": -13.8, "asymmetry": 0.09, "Vzz_axis": "along ⟨100⟩", "isotope": "63Cu", "quadrupole_coupling_size_MHz": 73.3, "highest_NQR_line_MHz": 36.7}, "Cr": {"Vzz_1e21_V_per_m2": 4.12, "asymmetry": 0.82, "isotope": "53Cr", "quadrupole_coupling_size_MHz": 14.9, "highest_NQR_line_MHz": 8.27}, "O": {"Vzz_1e21_V_per_m2": -10.4, "asymmetry": 0.5, "isotope": "17O", "quadrupole_coupling_size_MHz": 6.44, "highest_NQR_line_MHz": 1.85}}}, "ground_state": {"method": "r²SCAN+U", "program": "dft", "energy_above_hull_meV_per_atom": 94, "magnetic_order": "antiferromagnetic"}, "notes_on_the_results": {"notes": ["Among the atoms of Cu, Vzz lies along 3 different directions.", "By Löwdin's projections, Cu's d orbitals hold 9.23 electrons, and dxy + dx²−y² − (dxz + dyz)/2 − dz² is −0.67, with z along the axis of Vzz. These counts move charge from anions to cations, so they compare only between sites with like neighbours, and to about 0.03 electron. A positive imbalance makes Vzz more positive, but uneven p orbitals, which aren't counted, often outweigh it.", "At Cr and O, a coarser mesh of k-points may change the gradient by up to a quarter, or by 0.04 × 10²¹ V/m² where it is small.", "The gradients are those of the magnetic state, whose order, uneven filling of the orbitals or slight distortion can give a site a gradient or an asymmetry that the structure's symmetry forbids. Where it makes a site's atoms differ, the largest is given. Vzz runs from −13.8 to −12.0 at Cu and from −10.4 to −6.3 at O. An NQR line leaves out the hyperfine field of that order, which would split it.", "Where the asymmetry is near 1, Vzz's sign and axis say little.", "The remaining notes are on the crystal's structure and ground state.", "In its magnetic order, a distortion strains the crystal by up to 0.9% and shifts atoms by up to 0.02 Å, which is averaged out in the structure that is given.", "The electrons with a U may settle in several states, and this is the lowest that a search found in this cell.", "The crystal comes out as a metal with its U, which suits insulators: a U favours moments, and an order of charges or orbitals that would open a gap can be missed."]}, "run_times": {"this_property": ["r²SCAN+U single point with electric field gradients, 2 runs (38 atoms, spin-polarised): 1.7 min (128 k-points) and 2.2 min (250 k-points) on 16 vCPUs (AMD EPYC).", "r²SCAN+U single point (38 atoms, 256 k-points, spin-polarised): 2.5 min on 16 vCPUs (AMD EPYC).", "Together these used 1.7 vCPU-hours."]}}